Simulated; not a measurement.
{"formula": "V6PtGa5", "space_group": "Immm", "property": "relaxed structure and formation energy", "method": {"name": "r²SCAN", "program": "dft", "known_error": "On magnetic metals in our tests, it missed measured formation enthalpies by 0.08 eV per atom and volumes by 2% on average. Its competing phases and elements may have used any of our builds. Put on one zero, their energies agreed within 0.13 meV per atom in nine of ten, but about one magnetic run in fifty ended in another state."}, "notes": ["A learned potential took the relaxation's first steps, and DFT finished it. No distortion of lower symmetry was looked for, except any that an order of spins or orbitals brings, so the crystal may be unstable against one.", "The values with spin–orbit coupling rest on a further run, with no atom moved and the spins started along c. All the others leave it out.", "The hull is built from a list of measured and predicted phases of these elements, in the same method. Most of those were relaxed by a learned potential and then loosely by DFT, which in a few left the potential's cell as it was.", "In our tests the cohesive energies of 22 transition metals missed by 0.4 eV per atom on average, and a compound carries its elements' errors in proportion.", "The states at the Fermi level are averaged over about 0.1 eV.", "A label such as V1 counts that element's sites, in the structure's order.", "The formation energy is relative to bcc V, fcc Pt and α-Ga.", "Our list of phases has no other structure of this formula, so none was compared.", "r²SCAN can give a metal moments that are too large, or that the real one lacks, and can choose the wrong order.", "r²SCAN's large moments on V made several metals' volumes over 5% too large in our tests."], "structure": {"cell": {"a": 3.715, "b": 7.96, "c": 11.6}, "sites": [["V", "4g", 0, 0.2607, 0], ["V", "8l", 0, 0.2438, 0.3314], ["Pt", "2b", 0, 0.5, 0.5], ["Ga", "2c", 0.5, 0.5, 0], ["Ga", "4i", 0, 0, 0.1553], ["Ga", "4j", 0.5, 0, 0.3298]], "relaxed_in": "r²SCAN", "before_relaxation": {"source": "a calculated one from the Alexandria database", "space_group": "Immm", "cell": {"a": 3.783, "b": 8.03, "c": 11.109}, "sites": [["V", "4g", 0, 0.2596, 0], ["V", "8l", 0, 0.2438, 0.3304], ["Pt", "2b", 0, 0.5, 0.5], ["Ga", "2c", 0.5, 0.5, 0], ["Ga", "4i", 0, 0, 0.157], ["Ga", "4j", 0.5, 0, 0.3297]]}}, "values": {"formation_energy_eV_per_atom": -0.423, "energy_above_hull_meV_per_atom": 0, "cohesive_energy_eV_per_atom": 4.42, "band_gap_eV": 0.0, "states_at_fermi_level_per_eV_per_atom": 0.35, "unenhanced_sommerfeld_coefficient_mJ_per_K2_per_mol_of_atoms": 0.82, "density_g_per_cm3": 8.22, "volume_Å3_per_atom": 14.29, "magnetic_order": "antiferromagnetic", "kind_of_order_is_decided_in_this_method": true, "net_moment_μB_per_formula_unit": 0.0, "formation_energy_with_spin_orbit_eV_per_atom": -0.422, "band_gap_with_spin_orbit_eV": 0.0, "states_at_fermi_level_with_spin_orbit_per_eV_per_atom": 0.35, "dimensions_of_bonding": 3, "is_polar": false, "nearest_neighbours_Å": {"Pt–Ga": 2.59, "V–V": 2.65, "V–Ga": 2.66}, "neighbours": {"V1": "6 Ga (2 at 2.66, 2 at 2.74 and 2 at 2.75 Å), 4 V at 2.70 Å and 2 Pt at 2.79 Å [cuboctahedron]", "V2": "4 V (2 at 2.65 and 2 at 2.70 Å), 7 Ga at 2.69 to 2.82 Å and 1 Pt at 2.83 Å [cuboctahedron]", "Pt": "4 Ga at 2.59 Å and 8 V (4 at 2.79 and 4 at 2.83 Å) [cuboctahedron]", "Ga1": "8 V (4 at 2.66 and 4 at 2.76 Å) and 4 Ga at 2.71 Å [cuboctahedron]", "Ga2": "2 Pt at 2.59 Å, 2 Ga at 2.75 Å and 8 V (2 at 2.75, 4 at 2.76 and 2 at 2.82 Å) [cuboctahedron]", "Ga3": "8 V (4 at 2.69, 2 at 2.74 and 2 at 2.77 Å) and 4 Ga (2 at 2.71 and 2 at 2.75 Å) [cuboctahedron]"}, "shortest_distances_of_other_pairs_Å": {"Pt–Pt": 3.71}, "lowest_mixture_of_other_formulas": [{"formula": "VGa", "space_group": "P4/mmm", "share_of_atoms": 0.583, "formation_energy_eV_per_atom": -0.301, "structure_is_by_analogy": true}, {"formula": "VPtGa", "space_group": "P6_3/mmc", "share_of_atoms": 0.25, "formation_energy_eV_per_atom": -0.63, "structure_is_by_analogy": true}, {"formula": "V3Ga", "space_group": "Fm-3m", "share_of_atoms": 0.167, "formation_energy_eV_per_atom": -0.278, "structure_is_from": "our own calculations"}], "energy_above_that_mixture_meV_per_atom": -44}, "notes_on_the_results": {"notes": ["The relaxed crystal is itself among the listed phases, one from Alexandria."]}, "run_times": {"relaxation_and_ground_state": ["The learned potential PET-OMat, first guess at the structure, which DFT may not use (12 atoms): 8 s on 4 vCPUs (AMD EPYC).", "r²SCAN single point, 4 runs (12 atoms): from 14 s (288 k-points, light settings) to 24 s (48 k-points, spin-polarised) on 4 vCPUs (AMD EPYC), summing to 76 s.", "r²SCAN single point, 32 runs: from 10 s (12 atoms, 640 k-points) to 58 s (24 atoms, 144 k-points, spin-polarised, light settings) on 16 vCPUs, summing to 13 min.", "r²SCAN relaxation, 4 runs (12 atoms, 288 k-points): from 16 s (6 steps) to 51 s (spin-polarised, 10 steps) on 16 vCPUs (AMD EPYC), summing to 2.4 min.", "r²SCAN single point with band energies (12 atoms, 540 k-points, bands at 192 k-points, spin-polarised): 42 s on 16 vCPUs (AMD EPYC).", "r²SCAN single point with density of states (12 atoms, 135 k-points, 1,080-point k-mesh for the density of states, spin-polarised): 28 s on 16 vCPUs (AMD EPYC).", "r²SCAN+SOC single point with density of states (12 atoms, 135 k-points, 1,080-point k-mesh for the density of states): 1.7 min on 16 vCPUs (AMD EPYC).", "Together these used 4.9 vCPU-hours."]}}